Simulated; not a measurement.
{"formula": "K3Ta3O6(BO3)2", "space_group": "P-62m", "property": "lattice thermal conductivity", "of": {"temperature_K": 600}, "method": {"name": "the phonons' Boltzmann equation with three-phonon, four-phonon and isotope scattering, and wave-like tunnelling between branches, on forces from r²SCAN", "program": "The DFT code, phono3py 4.13 and FourPhonon 1.3, with our own scripts for the force constants", "known_error": "In our tests near 300 K, some in PBEsol, crystals that were too anharmonic for this method or had imaginary modes came out at 0.3 to 4 times the measured value."}, "notes": ["An element's sites are numbered in the order in which the structure lists them.", "Wavevectors q are in the reciprocal axes of the conventional cell.", "The values leave out spin–orbit coupling.", "The remaining notes are on the crystal's structure and ground state.", "In a wide-gap oxide of Ti, V, Nb, Ta, Mo or W, the gap in r²SCAN is typically 0 to 15% below the measured edge of absorption, by our tests."], "caution": "Some of these results are doubtful; see the notes after them.", "structure": {"cell": {"a": 8.804, "c": 3.904}, "sites": [["K", "3f", 0.4045, 0, 0], ["Ta", "3g", 0.7537, 0, 0.5], ["B", "2d", "1/3", "2/3", 0.5], ["O", "3f", 0.7367, 0, 0], ["O", "3g", 0.1802, 0, 0.5], ["O", "6k", 0.1879, 0.6846, 0.5]], "relaxed_in": "r²SCAN", "starting_structure": "a measured one from the Crystallography Open Database"}, "values": {"conductivity_W_per_m_K": null}, "ground_state": {"method": "r²SCAN", "program": "dft", "energy_above_hull_meV_per_atom": 0, "magnetic_order": "none"}, "notes_on_the_results": {"notes": ["The conductivity isn't settled, since at 600 K the calculated widths of its phonons are on average 13.5% of their frequencies, and we trust this perturbation theory only up to 8%. Without four-phonon scattering, whose calculated rates are unsure once they are so high, the mean width would be 6.8%. The fitted force constants give no imaginary phonon.", "The solution itself came to 1.62 W/(m K), as a mean over directions. That and the figures below may be far off, and count as no values. In our tests, crystals that were too anharmonic mostly came out at 0.4 to 0.9 times their measured conductivities, but CuI at 4 times. The force constants were fitted to the forces in 70 randomly displaced supercells, with Born charges found by perturbation theory with r²SCAN.", "By direction, the solution came to 1.17 W/(m K) in the plane of a and b, and 2.54 along c.", "The heat capacity is 2.82 MJ/(m³ K). In displacements as large as classical thermal motion's, the cubic forces are 20% of the harmonic ones. The strongest bonds set that figure, which says little of a loosely held atom. Over all the modes, most of which carry little heat, the phonons' widths are on average 13.5% of their frequencies, and would be 6.8% without four-phonon scattering. Four-phonon collisions make 30% of the scattering of those that carry the heat.", "Half of the heat is carried by phonons below 89 cm⁻¹, and nine tenths below 611, in a spectrum that reaches 1415 and whose widest gap runs from 897 to 1059. Half is carried by free paths of over 1.2 nm, in modes that hold 2.6% of the heat capacity. Half is carried by phonons that are faster than 3.4 km/s, and half by those that live longer than 0.48 ps. These medians follow whichever modes still carry the heat, so more scattering can raise them. Those figures are of the mean over directions. In the worst one, half of the heat is carried by modes that hold 0.25% of the heat capacity, and the carriers' velocities have a median component that way of 2.5 km/s, and their lifetimes a median of 1.1 ps. In the best, those are 2.3%, 3.3 km/s and 0.29 ps.", "By frequency, in steps of 100 cm⁻¹ from zero, the shares of the heat are 53, 14, 7, 9, 1, 4, 3 and 4%, with 4% above 800. By branch, counted from the lowest at each wavevector, the first 6 carry 10, 21, 8, 7, 7 and 1%, and the other 54 together 46%.", "These are the 8 modes with the largest shares of the heat on this mesh of 325 wavevectors, each with its number of equivalent wavevectors, its frequency, speed and lifetime, and their joint share: branch 2 at q = (1/5, 0, 0), ×6, 36 cm⁻¹, 3.7 km/s, 5.3 ps, 5.5%; branch 2 at q = (1/5, 0, 1/13), ×12, 49 cm⁻¹, 4.9 km/s, 1.8 ps, 5.3%; branch 2 at q = (1/5, 1/5, 1/13), ×12, 56 cm⁻¹, 5.7 km/s, 1.3 ps, 4.2%; branch 5 at q = (1/5, 0, 0), ×6, 63 cm⁻¹, 6.0 km/s, 1.4 ps, 3.6%; branch 3 at q = (1/5, 0, 1/13), ×12, 66 cm⁻¹, 4.7 km/s, 1.1 ps, 3.1%; branch 3 at q = (0, 0, 1/13), ×2, 50 cm⁻¹, 7.3 km/s, 2.4 ps, 2.4%; branch 1 at q = (2/5, 0, 1/13), ×12, 58 cm⁻¹, 4.6 km/s, 0.99 ps, 2.0%; branch 2 at q = (1/5, 0, 2/13), ×12, 60 cm⁻¹, 3.9 km/s, 1.4 ps, 1.9%. The modes nearest Γ also stand for the longer waves that the mesh misses, so their shares, and those of the lowest frequencies, depend on the mesh. The four-phonon rates are sampled at random, so the lifetime and share of a mode that is scattered mostly that way can be far off.", "It would be 27% higher without four-phonon scattering, the same with one isotope of each element, and 1% lower by relaxation times, which treat every collision as resisting the flow. Tunnelling between modes gives 53% of it, or 0.86 W/(m K), which is left out of the shares of the heat above. Our own correction for the longest sound waves, which phono3py's mesh samples poorly, gives 4% of the conductivity. In grains of 100 nm, whose walls scatter every phonon, it is 1.59 W/(m K), or 98% as much. That includes 0.86 W/(m K) of tunnelling, which was calculated again with the walls' scattering added to the modes' widths. Of the heat in those grains, tunnelling aside, half is carried below 97 cm⁻¹ and nine tenths below 620, and the lowest three branches carry 37%. With tunnelling, the conductivity within such a grain is 1.14 W/(m K) along a, 1.14 along b and 2.49 along c. Tunnelling isn't calculated again for the mean values without four-phonon scattering and with one isotope of each element, but is held at 0.86 W/(m K).", "By the fitted force constants, the lowest optical mode at Γ is 58 cm⁻¹, moving the atoms mostly along c, with 94% of its kinetic energy on Ta; and the lowest mode of the waves that double the cell, at L, is 33 cm⁻¹, with 91% of its kinetic energy on O (40% on O3 and 37% on O1). Under 40 cm⁻¹ the fit can be off by tens of cm⁻¹, and can hide a weak instability. A mode can be low because its atoms are heavy, so these shares needn't show which atom is held most loosely.", "At 600 K its phonons are strongly damped. Heat then also shifts their frequencies, which is left out, and can change the value by a third or more.", "A separate calculation of its harmonic spectrum, by frozen waves, found no imaginary mode at its own wavevectors."]}, "run_times": {"this_property": ["Drawing of randomly displaced supercells: 2 s on 4 vCPUs (Intel Xeon).", "r²SCAN single point, 51 runs: from 11 s (60 atoms, 4 k-points) to 78 s (100 atoms, 2×2×2 k-mesh) on 4 vCPUs, summing to 25 min.", "r²SCAN single point, 23 runs: from 7 s (80 atoms, 4 k-points) to 29 s (100 atoms, 4 k-points) on 16 vCPUs, summing to 4.6 min.", "r²SCAN DFPT permittivity and Born charges with their ground state (20 atoms, 54 k-points, further k-points of its own for the field's response): 34 s on 4 vCPUs (AMD EPYC 9R45).", "phono3py and FourPhonon, phonon Boltzmann transport with three-phonon scattering and randomly sampled four-phonon processes, after a fit of force constants to given forces (20 atoms, 325 three-phonon q-points): 2.7 min on 16 vCPUs (Intel Xeon).", "Together these used 3.7 vCPU-hours."]}}